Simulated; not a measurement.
{"series": "Added Cl atoms in amorphous In–Ga–Zn oxide (In:Ga:Zn = 4:2:3)", "what_changes": "the site", "about": "These values are gathered from the members' own records, and the series may have further members that aren't given here. A pair of members is compared in the methods that have both. The methods disagree on it if two put it in opposite orders, each by more than any stated margin, and it's otherwise too close to tell if one is within that margin. Signs are counted likewise. A percentage is null where the mean size is within the margin. Agreement between methods doesn't show that they're right.", "quantities": [{"quantity": "the formation energy at charge −1, in eV", "methods_and_checks": ["Plane-wave PAW DFT in our DFT code, in periodic amorphous cells of about 72 metal atoms that a learned potential quenched and r²SCAN relaxed. r²SCAN found the structures, and the hybrids are single points there. DD-PBE0 has 1/ε∞ of exact exchange, and HISS is a double range-separated hybrid. Each site is an O that was chosen at random, apart from its cell's others. \"HSE06, relaxed\" is no single point, but has each structure converged again in HSE06. At each charge DFT relaxed starting structures about the site. Where a first round of those gave a form of the wanted sort, with an even number of electrons, a learned potential proposed more. The lowest form of that sort was taken, which needn't be the lowest in the cell. Where hops were searched, it then settled, step by step, into any lower minimum that it reaches with its charge kept, either over less than 0.2 eV or, if that minimum is no hop away, by a way no higher than its lowest hop. The film wasn't annealed about it. Only the ion Cl⁻ was searched, between the film's atoms or in the place of an O that it pushes out. The first starts lay within about 3.5 Å of the chosen O, and were followed wherever they relaxed to. A formation energy has the Fermi level at the same method's conduction edge, counts Cl from ½Cl₂ at rest, and has Kumagai and Oba's correction for a charge's images. A site that has no such form, as one that traps nothing, has no value. At 30 sites of ten such defects in three compositions, r²SCAN's search was repeated with up to twice the starts and other random shakes. Of their 55 forms, 51 kept their energy within 0.05 eV. The other four differed by 0.3 to 0.5 eV (20 to 35% of r²SCAN's mean gap), two each way, so a search can miss a lower form. In cells four times as large, relaxed again in r²SCAN at the lower cutoff and with no new search, 55 formation energies moved by 0.13 eV, and 39 levels by 0.12 (root mean squares; both about 9% of that gap). Those of charged added O, of two holes and of two trapped electrons moved by up to 0.5. At the same structures, 16 r²SCAN levels differed in VASP by 0.04 eV, and 47 formation energies by 0.08 (root mean squares; 3 and 6% of that gap). No energy or level of this defect in an amorphous film was compared with a measurement, so those and their trends with composition are unchecked. In crystals, the enthalpies of making ZnCl₂, GaCl₃ and InCl₃ from their metals' oxides and Cl₂, with O₂ given off, were compared with measured ones, at 298 K and with r²SCAN's harmonic modes. HSE06's were 0.06 eV off for each Cl (a root mean square; 25% of these small enthalpies), within our bar of 0.2 eV, r²SCAN's 28%, DD-PBE0's 24% and HISS's 9%. HSE06's changes between metals were off by 12% of the measured changes, within our bar of 50%. None has dispersion, which would lower these open crystals, so errors may cancel there. HSE06's gap of amorphous InGaZnO₄ is 21% under measured ones, and DD-PBE0's and HISS's are 8 to 9% over."], "members": [{"member": "cell 1, site 121", "note": "Its own metals are Zn3.", "r²SCAN": -0.76, "HSE06": -0.62, "DD-PBE0": -1.03, "HISS": -1.18, "HSE06, relaxed": -0.65}, {"member": "cell 2, site 113", "note": "Its own metals are In3Zn.", "r²SCAN": -0.54, "HSE06": -0.43, "DD-PBE0": -0.84, "HISS": -0.96, "HSE06, relaxed": -0.47}, {"member": "cell 3, site 76", "note": "Its own metals are In3Zn2. Its defect led to a lower form of the cell. A form of it settled lower while its hops were searched.", "r²SCAN": -1.5, "HSE06": -1.37, "DD-PBE0": -1.79, "HISS": -2.08, "HSE06, relaxed": -1.39}, {"member": "cell 4, site 127", "note": "Its own metals are InZn2.", "r²SCAN": -0.33, "HSE06": -0.26, "DD-PBE0": -0.68, "HISS": -0.94, "HSE06, relaxed": -0.31}, {"member": "cell 5, site 72", "note": "Its own metals are In2Zn2.", "r²SCAN": -0.24, "HSE06": -0.2, "DD-PBE0": -0.62, "HISS": -0.85, "HSE06, relaxed": -0.24}, {"member": "cell 6, site 152", "note": "Its own metals are In2Zn.", "r²SCAN": -1.46, "HSE06": -1.29, "DD-PBE0": -1.7, "HISS": -1.83, "HSE06, relaxed": -1.33}], "agreement": {"margin": 0.05, "all methods": {"on_each_member's_sign": {"agree": 6, "disagree": 0}, "on_each_pair's_order": {"agree": 13, "disagree": 0, "too_close_to_tell": 2}}, "HSE06 against r²SCAN": {"on_each_member's_sign": {"agree": 6, "disagree": 0}, "on_each_pair's_order": {"agree": 14, "disagree": 0, "too_close_to_tell": 1}, "mean_difference": 0.11, "mean_absolute_difference_as_percent_of_the_mean_size": 13.7, "mean_absolute_difference_in_changes_between_members_as_percent_of_their_mean_size": 8.9}, "DD-PBE0 against r²SCAN": {"on_each_member's_sign": {"agree": 6, "disagree": 0}, "on_each_pair's_order": {"agree": 14, "disagree": 0, "too_close_to_tell": 1}, "mean_difference": -0.305, "mean_absolute_difference_as_percent_of_the_mean_size": 37.9, "mean_absolute_difference_in_changes_between_members_as_percent_of_their_mean_size": 9.6}, "HISS against r²SCAN": {"on_each_member's_sign": {"agree": 6, "disagree": 0}, "on_each_pair's_order": {"agree": 13, "disagree": 0, "too_close_to_tell": 2}, "mean_difference": -0.502, "mean_absolute_difference_as_percent_of_the_mean_size": 62.3, "mean_absolute_difference_in_changes_between_members_as_percent_of_their_mean_size": 19.5}, "HSE06, relaxed against r²SCAN": {"on_each_member's_sign": {"agree": 6, "disagree": 0}, "on_each_pair's_order": {"agree": 14, "disagree": 0, "too_close_to_tell": 1}, "mean_difference": 0.0733, "mean_absolute_difference_as_percent_of_the_mean_size": 9.1, "mean_absolute_difference_in_changes_between_members_as_percent_of_their_mean_size": 9.7}}}, {"quantity": "the barrier of the lowest hop found at charge −1 (Cl moves to another place), in eV", "methods_and_checks": ["Plane-wave PAW DFT in our DFT code, in periodic amorphous cells of about 72 metal atoms that a learned potential quenched and r²SCAN relaxed. r²SCAN found the structures, and the hybrids are single points there. DD-PBE0 has 1/ε∞ of exact exchange, and HISS is a double range-separated hybrid. Each site is an O that was chosen at random, apart from its cell's others. \"HSE06, relaxed\" is no single point, but has each structure converged again in HSE06. At each charge DFT relaxed starting structures about the site. Where a first round of those gave a form of the wanted sort, with an even number of electrons, a learned potential proposed more. The lowest form of that sort was taken, which needn't be the lowest in the cell. Where hops were searched, it then settled, step by step, into any lower minimum that it reaches with its charge kept, either over less than 0.2 eV or, if that minimum is no hop away, by a way no higher than its lowest hop. The film wasn't annealed about it. Only the ion Cl⁻ was searched, between the film's atoms or in the place of an O that it pushes out. The first starts lay within about 3.5 Å of the chosen O, and were followed wherever they relaxed to. A hop moves the defect by over 1.5 Å, or changes which anions are bonded to each other. It keeps its charge all the way, and in r²SCAN has a barrier back of at least 0.15 eV. Ways on which the charge leaves for a band weren't aimed at, and don't count. A move of under 2.5 Å counts only if the ion both loses a metal and gains one. Changing places with an O was hardly searched. A hop may only cross the void that it's in, and leaving that can take several times as much, so the lowest doesn't show how mobile it is. A hop's barrier is r²SCAN's highest saddle over the start, with no zero-point energy or correction for images. Where it has several, those within 0.1 eV of that one were tested too, and some lower ones, as where its prefactor is large. Its rate adds the waiting time over any of them that lengthens the wait by a quarter or more in some method. An untested one may still be the slowest. A rate is along that one way, and counts no time in any minimum but the start. A hop's end may fall further. A single hop may be undone, so these aren't the activation energies of diffusion. A hop is a site's lowest of its sort in r²SCAN, even where the defect would sooner ionise. A site has no value where none of that sort was converged, and may have none where its search suggests a lower one, so those that have one needn't be typical. Nor has it one in a method in which the hop is shallow, with a filled level at its start or a counted saddle over the conduction edge or within 0.3 eV of it. Of a site's hops that end with the same sort of bonds among anions, only the lowest counts, and none does where a lower way was left unjoined. At 14 sites of seven such defects in two compositions, r²SCAN's search was repeated with about twice the starts and paths. Two, of F and Cl in an O's place, found lower starts and hadn't ended. Of the others' 14 lowest barriers, eight stayed within 0.05 eV, and six fell, by 3 to 23%, so a lower hop is often missed. Converged again in cells four times as large, in r²SCAN at the lower cutoff, 13 barriers moved by 0.06 eV (root mean square; 4% of their mean), and one of them by about 20%. Another, which moves 26 atoms, didn't converge there. At the same structures, 94 r²SCAN barriers, none of them O₂'s, differed in VASP by 0.05 eV (root mean square; 4% of their mean), and the oxide ion's by 9%. Against the RPA at the same structures, 131 barriers of F, Cl, N₂ and the oxide ion differed by 8% in r²SCAN, 4% in HSE06, 5% in DD-PBE0 and 14% in HISS (root mean squares, over their mean of 1.3 eV). These defects' prefactors weren't tested, and nor was the harmonic approximation. We know of no measured barrier or rate that is surely this defect's, so these values are unchecked."], "members": [{"member": "cell 1, site 121", "note": "Its own metals are Zn3.", "r²SCAN": 1.09, "HSE06": 1.05, "DD-PBE0": 1.03, "HISS": 0.93, "HSE06, relaxed": 1.05}, {"member": "cell 2, site 113", "note": "Its own metals are In3Zn.", "r²SCAN": 0.61, "HSE06": 0.69, "DD-PBE0": 0.7, "HISS": 0.83, "HSE06, relaxed": 0.69}, {"member": "cell 3, site 76", "note": "Its own metals are In3Zn2. Its defect led to a lower form of the cell. It starts from a lower form than the first search's, into which it settled.", "r²SCAN": 2.14, "HSE06": 2.17, "DD-PBE0": 2.19, "HISS": 2.35}, {"member": "cell 4, site 127", "note": "Its own metals are InZn2.", "r²SCAN": 1.43, "HSE06": 1.45, "DD-PBE0": 1.47, "HISS": 1.56, "HSE06, relaxed": 1.46}, {"member": "cell 5, site 72", "note": "Its own metals are In2Zn2.", "r²SCAN": 1.07, "HSE06": 1.23, "DD-PBE0": 1.25, "HISS": 1.43, "HSE06, relaxed": 1.23}, {"member": "cell 6, site 152", "note": "Its own metals are In2Zn.", "r²SCAN": 1.39, "HSE06": 1.39, "DD-PBE0": 1.4, "HISS": 1.42, "HSE06, relaxed": 1.39}], "agreement": {"margin": 0.05, "all methods": {"on_each_member's_sign": {"agree": 6, "disagree": 0}, "on_each_pair's_order": {"agree": 12, "disagree": 0, "too_close_to_tell": 3}}, "HSE06 against r²SCAN": {"on_each_member's_sign": {"agree": 6, "disagree": 0}, "on_each_pair's_order": {"agree": 13, "disagree": 0, "too_close_to_tell": 2}, "mean_difference": 0.0417, "mean_absolute_difference_as_percent_of_the_mean_size": 4.3, "mean_absolute_difference_in_changes_between_members_as_percent_of_their_mean_size": 13.8}, "DD-PBE0 against r²SCAN": {"on_each_member's_sign": {"agree": 6, "disagree": 0}, "on_each_pair's_order": {"agree": 13, "disagree": 0, "too_close_to_tell": 2}, "mean_difference": 0.0517, "mean_absolute_difference_as_percent_of_the_mean_size": 5.6, "mean_absolute_difference_in_changes_between_members_as_percent_of_their_mean_size": 16.1}, "HISS against r²SCAN": {"on_each_member's_sign": {"agree": 6, "disagree": 0}, "on_each_pair's_order": {"agree": 12, "disagree": 0, "too_close_to_tell": 3}, "mean_difference": 0.132, "mean_absolute_difference_as_percent_of_the_mean_size": 14.4, "mean_absolute_difference_in_changes_between_members_as_percent_of_their_mean_size": 36.0}, "HSE06, relaxed against r²SCAN": {"on_each_member's_sign": {"agree": 5, "disagree": 0}, "on_each_pair's_order": {"agree": 8, "disagree": 0, "too_close_to_tell": 2}, "mean_difference": 0.046, "mean_absolute_difference_as_percent_of_the_mean_size": 5.5, "mean_absolute_difference_in_changes_between_members_as_percent_of_their_mean_size": 24.5}}}]}